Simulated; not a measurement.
{"formula": "Ag5(PO4)Se", "space_group": "P4/nmm", "property": "effective masses", "method": {"name": "r²SCAN without spin–orbit coupling or phonons, as the bare bands' conductivity masses, averaged over each edge's carriers at 300 K", "program": "The DFT code and BoltzTraP2 26.3.1"}, "notes": ["A carrier's mass is the harmonic mean over directions.", "The distance to the next band is the least at one k-point, among the states within 0.1 eV of the edge.", "The remaining notes are on the crystal's structure and ground state.", "r²SCAN puts Cu's and Ag's filled d levels too high, so such a compound's gap is typically 0.8 to 1.5 eV too narrow, and can close."], "caution": "Some of these results are doubtful; see the notes after them.", "structure": {"origin_choice": 2, "cell": {"a": 6.872, "c": 7.29}, "sites": [["Ag", "2c", 0.25, 0.25, 0.0308], ["Ag", "8j", 0.032, 0.032, 0.3053], ["P", "2a", 0.75, 0.25, 0], ["O", "8i", 0.25, 0.5656, 0.8775], ["Se", "2c", 0.25, 0.25, 0.5082]], "relaxed_in": "r²SCAN", "starting_structure": "a calculated one from the Materials Project"}, "values": {"electron_mass_mₑ": 0.31, "electron_masses_by_direction_mₑ": {"in the ab plane": 0.29, "along c": 0.34}, "electron_density_of_states_mass_mₑ": 0.29, "effective_density_of_conduction_states_at_300_K_per_cm3": 3.9e+18, "conduction_bottom_at": "Γ", "distance_to_the_next_conduction_band_eV": 1.48, "hole_mass_mₑ": 0.71, "hole_masses_by_direction_mₑ": {"in the ab plane": 0.57, "along c": 1.5}, "hole_density_of_states_mass_mₑ": 1.9, "effective_density_of_valence_states_at_300_K_per_cm3": 6.4e+19, "valence_top_at": "M", "distance_to_the_next_valence_band_eV": 0.0}, "ground_state": {"method": "r²SCAN", "program": "dft", "energy_above_hull_meV_per_atom": 0, "magnetic_order": "none"}, "notes_on_the_results": {"notes": ["Two bands meet at the valence top.", "The gap of these bands, 0.62 eV, is well under HSE06's with spin–orbit coupling, 1.34, so a light band's mass is probably too light."], "on_the_method": {"known_error": "These bands' gap is far from HSE06's, which our tests don't cover, and a light band's mass can then be off by a factor of two or more."}}, "run_times": {"this_property": ["r²SCAN single point with band energies, 6 runs (22 atoms, 108 k-points): from 12 s (bands at 24 k-points) to 34 s (bands at 320 k-points) on 16 vCPUs (AMD EPYC), summing to 2.6 min.", "r²SCAN single point with band energies (22 atoms, 108 k-points, bands at 1 k-point): 19 s on 4 vCPUs (AMD EPYC).", "BoltzTraP2, band interpolation and Boltzmann transport (22 atoms, 3 bands, 614 irreducible k-points): 10 s on 4 vCPUs (AMD EPYC).", "Together these used 43 vCPU-minutes."]}}